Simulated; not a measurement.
{"formula": "BaCo2Sn4O11", "space_group": "C2/c", "property": "effective masses", "method": {"name": "r²SCAN+U without spin–orbit coupling or phonons, as the bare bands' conductivity masses, averaged over each edge's carriers at 300 K", "program": "The DFT code and BoltzTraP2 26.3.1"}, "notes": ["A carrier's mass is the harmonic mean over directions.", "The distance to the next band is the least at one k-point, among the states within 0.1 eV of the edge.", "The masses are averaged over magnetic domains.", "The moments are held in their order, which a real crystal may have lost at 300 K. Another order, even of nearly the same energy, can halve or double a heavy mass.", "Values are capped at 50 mₑ. A heavier mass is only rough, and the interpolation's noise can make it far too light.", "These masses can depend strongly on the U, and with the same U two codes differed by a quarter in one of our tests. Real carriers in such a crystal may hop as small polarons, which are left out.", "The remaining notes are on the crystal's structure and ground state.", "In our tests on oxides, the gap in r²SCAN with a U missed measured ones by 0.5 eV on average, and was about as often too wide as too narrow.", "r²SCAN+U can choose the wrong magnetic order, or give one to a crystal that really has none."], "caution": "Some of these results are doubtful; see the notes after them.", "values": {"electron_mass_mₑ": 0.3, "electron_masses_by_direction_mₑ": {"at 20° from a": 0.29, "along b": 0.3, "at 3° from [10−1]": 0.31}, "electron_density_of_states_mass_mₑ": 0.29, "effective_density_of_conduction_states_at_300_K_per_cm3": 4e+18, "distance_to_the_next_conduction_band_of_its_spin_eV": 1.02, "hole_mass_mₑ": 3.2, "hole_masses_by_direction_mₑ": {"along b": 1.4, "along a": 4.2, "along c": "over 50"}, "hole_density_of_states_mass_mₑ": 3.9, "effective_density_of_valence_states_at_300_K_per_cm3": 1.9e+20, "distance_to_the_next_valence_band_of_its_spin_eV": 0.06}, "structure": {"cell": {"a": 6.079, "b": 10.611, "c": 14.092, "beta": 89.94}, "sites": [["Ba", "4e", 0, 0.1681, 0.25], ["Co", "4c", 0.25, 0.25, 0], ["Co", "4e", 0, 0.8317, 0.25], ["Sn", "4a", 0, 0, 0], ["Sn", "4d", 0.25, 0.25, 0.5], ["Sn", "8f", 0.0079, 0.4971, 0.3538], ["O", "4e", 0, 0.6449, 0.25], ["O", "8f", 0.0042, 0.3262, 0.4188], ["O", "8f", 0.0083, 0.1636, 0.5773], ["O", "8f", 0.2209, 0.425, 0.2472], ["O", "8f", 0.2369, 0.0849, 0.0815], ["O", "8f", 0.2425, 0.0862, 0.4173]], "relaxed_in": "r²SCAN+U (U = 2.3 eV on Co)", "starting_structure": "a calculated one from the Materials Project"}, "ground_state": {"method": "r²SCAN+U", "program": "dft", "energy_above_hull_meV_per_atom": 0, "magnetic_order": "antiferromagnetic"}, "notes_on_the_results": {"notes": ["Holes: 1.45 mₑ along b, 4.24 along a and 77 along c, with a harmonic mean of 3.19. Their density-of-states mass, with all bands and valleys, is 3.88 mₑ. At the edge's own wavevector, the next band of its spin lies 0.13 eV lower. Among the states within 0.1 eV of the edge, that vertical distance falls to about 0.06 eV.", "HSE06 puts a band edge in another valley, so the masses may differ from these.", "The magnetic cell is twice as large as the crystal's primitive cell. That folds the bands, so the next band can be the same one, brought from another wavevector."], "on_the_method": {"known_error": "We have no test on magnets or on bands as narrow as its holes', whose masses depend strongly on the functional and the U, and whose real carriers often hop as small polarons."}}, "run_times": {"this_property": ["r²SCAN+U single point with band energies, 10 runs (72 atoms, 54 k-points, spin-polarised): from 12 min (bands at 20 k-points) to 21 min (bands at 160 k-points) on 16 vCPUs (AMD EPYC), summing to 2.5 h.", "BoltzTraP2, band interpolation and Boltzmann transport (72 atoms, 24 bands, 484 irreducible k-points): 35 s on 4 vCPUs (AMD EPYC).", "Together these used 40 vCPU-hours."]}}